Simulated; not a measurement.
{"formula": "CoO2", "space_group": "C2/m", "property": "band gap", "method": {"name": "HSE06, without phonons or spin–orbit coupling", "program": "dft", "known_error": "In our tests on 44 magnetic insulators of 3d metals, HSE06 missed the measured gap, mostly an edge of absorption, by 0.7 eV on average, and was usually too wide."}, "notes": ["Whether the gap is direct is judged in the zone of the magnetic cell, which is twice as large as the crystal's primitive cell and folds its bands.", "The remaining notes are on the crystal's structure and ground state.", "r²SCAN+U+rVV10 can choose the wrong magnetic order, or give one to a crystal that really has none."], "caution": "The crystal's structure or ground state is in some doubt; see the notes after the results.", "values": {"band_gap_eV": 2.16, "gap_type": "indirect", "least_direct_gap_eV": 2.83, "sizes_of_the_largest_moments_within_atomic_spheres_μB": {"Co": 1.03}}, "structure": {"cell": {"a": 4.895, "b": 2.783, "c": 5.425, "beta": 126.36}, "sites": [["Co", "2a", 0, 0, 0], ["O", "4i", 0.4726, 0, 0.2129]], "relaxed_in": "r²SCAN+U+rVV10 (U = 2.3 eV on Co)", "starting_structure": "a calculated one from the Materials Project"}, "ground_state": {"method": "r²SCAN+U+rVV10", "program": "dft", "energy_above_hull_meV_per_atom": 200, "band_gap_eV": 1.35, "magnetic_order": "antiferromagnetic"}, "notes_on_the_results": {"notes": ["The remaining notes are on the crystal's structure and ground state.", "The crystal's relaxation moved far from the starting structure.", "The crystal's structure is within 0.1 Å of space group R-3m.", "Another structure of this formula, one from our own calculations in space group Pnnm, lies 85 meV per atom below the crystal.", "Another structure of this formula, in space group C2/m, lies 52 meV per atom below the crystal."]}, "run_times": {"this_property": ["HSE06 single point with band energies (6 atoms, 128 k-points, bands at 9 k-points, spin-polarised): 15 s on 16 vCPUs (AMD EPYC)."]}}